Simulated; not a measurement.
{"property": "how strain changes a hop's barrier", "host": "polar orthorhombic HfO2", "formula": "HfO2", "defect": "an interstitial Sn", "symbol": "Sn_i", "method": "Plane-wave PAW DFT, in a supercell of 144 sites with one k-point away from Γ, Gaussian smearing of 0.01 eV and no symmetry, at 0 K and without vibrations, dispersion or spin–orbit coupling. The starts are the lowest form and the highest saddle of the lowest path for long-range travel that a search with elastic bands had found in r²SCAN, without strain and with an older build. r²SCAN relaxed the atoms to 0.005 eV/Å without strain, and to 0.01 at each strain of the series. The saddle, to twice those forces, came from a minimum-mode search that tested its curvature and order once but not its ends, and was mostly followed by relaxations across that mode and our own Newton steps along it. HSE06 and PBEsol each moved the atoms again, without strain. Each method has its own lattice and elastic constants, and its cutoff's middle is 570 eV in r²SCAN, 510 eV in HSE06 and 510 eV in PBEsol. Each relaxed cell was searched for lower electronic states. A strained one starts from the unstrained structure and magnetic order, so another form may come lower under strain. Dipoles come from the stress less the perfect supercell's, averaged over the defect's own symmetry.", "known_error": "This kind missed its check against measurements. The main methods missed five measured migration volumes, all small, by 93% of their mean size on average. Only one was in a host with a gap, germanium, where r²SCAN has the right sign but over twice the size. No saddle's anisotropy was checked. A migration volume can depend on the supercell's size, mostly in oxides and Ge. In r²SCAN a larger supercell changed 13 of 77 migration volumes by over 10% and 0.5 Å³, with a median of 19% among those. Ten of them were among the 32 in oxides, and two among the five in Ge.", "definitions": "Strain and stress are positive in tension. The conventional cell's a lies along x and its b in the plane of x and y, and tensors are listed as xx, yy, zz, yz, xz and xy. The elastic dipole is minus the formation energy's slope in the strain, with the atoms' chemical potentials fixed. The relaxation volume is that energy's slope in the pressure, where 1 Å³ is 6.24 meV/GPa. It's the crystal's change of volume at a fixed number of sites. An atom's listed neighbours are only its nearest, and may leave out bonds that are over about a tenth longer. The barrier is the saddle's energy over the lowest form's, which needn't lie beside it, and leaves out the defect's formation. The migration dipole is the saddle's less the mean over the lowest form's orientations, and a positive migration volume means that pressure raises the barrier. Under biaxial strain the crystal is a film on the named plane with a free face, and under uniaxial stress a bar along the named direction with free sides, both by linear elasticity.", "notes": ["Another saddle on the path lay within 0.15 eV of this one, and could become the highest under strain.", "Another form lay within 0.15 eV of the lowest, and could fall below it under strain.", "Another path's top lay within 0.15 eV of this saddle, and could come lower under strain.", "This charge needn't be the stable one at a given Fermi level.", "Without strain, one such path runs only along one line, or any equivalent one, and the search found none as low that spreads further."], "host_crystal": {"space_group": "Pca2_1", "a_b_c_Å": {"r²SCAN": [5.246, 5.03, 5.059], "HSE06": [5.245, 5.034, 5.061], "PBEsol": [5.228, 5.018, 5.042]}, "volume_per_atom_Å3": {"r²SCAN": 11.12, "HSE06": 11.14, "PBEsol": 11.02}, "bulk_modulus_GPa": {"r²SCAN": 223, "HSE06": 222, "PBEsol": 222}, "elastic_constants_in_r²SCAN_GPa": {"C11": 391, "C12": 149, "C13": 112, "C22": 419, "C23": 134, "C33": 411, "C44": 98, "C55": 94, "C66": 138}, "band_gap_eV": {"r²SCAN": 4.94, "HSE06": 6.09, "PBEsol": 4.34}, "gap_under_pressure_meV_per_GPa": {"r²SCAN": 11.1, "HSE06": 8.8, "PBEsol": 11.4}}, "lowest_form": {"charge": 0, "net_spin_μB": 0, "structure_in_r²SCAN": {"point_group_within_0.1_Å": "1", "in_words": "One Sn lies between the sites, with 3 O at 2.16 to 2.27 Å, 1 O at 2.55 Å, 1 Hf at 2.62 Å and 4 Hf at 2.80 to 3.08 Å. One Hf lies between the sites, with 5 O at 1.95 to 2.12 Å and 1 Sn at 2.62 Å. One O lies between the sites, with 2 Hf at 2.10 to 2.11 Å, 1 Sn at 2.16 Å, 2 O at 2.38 to 2.44 Å and 1 Hf at 2.39 Å. A site of Hf, which in the perfect crystal has 7 neighbours at a mean 2.15 Å, is empty, with 6 O at 2.33 to 2.61 Å from its middle. A site of O, which in the perfect crystal has 3 neighbours at a mean 2.10 Å, is empty, with 1 Hf at 2.05 Å and 1 Hf at 2.35 Å from its middle. The host's other largest moves are O by 0.63 Å, O by 0.40 Å, Hf by 0.36 Å and O by 0.33 Å.", "nearest_atoms_Å": ["Hf 2.14 -0.25 0.52", "Sn -0.48 -0.42 0.46", "O -1.13 0.93 -1.09", "O 2.13 -1.72 1.79", "O 1.49 1.47 -0.24", "O 2.37 -1.69 -0.89", "Hf -2.04 2.04 0.46", "O 2.72 0.97 2.12", "Hf -1.72 -0.65 -2.34", "O 3.96 0.45 -0.34", "O -0.68 -2.04 -0.97", "O -0.71 -2.24 1.79", "O 0.06 0.33 -3.06", "Hf 0.76 1.98 -2.10", "O -0.39 3.25 -0.87", "O 0.19 0.24 2.83", "O -2.72 0.96 -3.08", "Hf -1.69 -0.63 2.98", "Hf 3.31 2.40 0.33", "Hf -2.10 -2.98 0.39"]}, "Bader_charges_and_volumes_in_r²SCAN": "Sn +0.55 e and 18.6 Å³; Hf +2.31 e and 10.3 Å³; O -1.35 e and 10.9 Å³; the perfect host's Hf +2.74 e and 9.8 Å³; the perfect host's O -1.37 e and 11.8 Å³", "elastic_dipole_eV": {"r²SCAN": [37.5, 40.5, 42.8, 1.4, 1.7, 1.0], "HSE06": [37.7, 40.7, 42.9, 1.3, 1.8, 0.9], "PBEsol": [35.5, 38.6, 40.6, 1.5, 1.9, 0.6]}, "relaxation_volume_Å3": {"r²SCAN": 28.9, "HSE06": 29.2, "PBEsol": 27.7}}, "saddle": {"charge": 0, "net_spin_μB": 0, "structure_in_r²SCAN": {"point_group_within_0.1_Å": "1", "in_words": "One Sn lies between the sites, with 1 O at 2.06 Å, 2 O at 2.23 to 2.28 Å and 2 Hf at 2.48 to 2.54 Å. One Hf lies between the sites, with 5 O at 2.00 to 2.23 Å, 1 Sn at 2.48 Å and 1 Hf at 2.89 Å. One O lies between the sites, with 1 Sn at 2.06 Å, 3 Hf at 2.15 to 2.23 Å and 2 O at 2.39 to 2.41 Å. A site of Hf, which in the perfect crystal has 7 neighbours at a mean 2.15 Å, is empty, with 4 O at 2.09 to 2.27 Å and 2 O at 2.48 to 2.55 Å from its middle. A site of O, which in the perfect crystal has 3 neighbours at a mean 2.10 Å, is empty, with 2 Hf at 2.27 to 2.36 Å from its middle. The host's other largest moves are O by 0.48 Å, Hf by 0.44 Å, O by 0.37 Å and O by 0.36 Å.", "nearest_atoms_Å": ["Hf 0.22 0.71 -2.00", "O -0.23 -0.20 2.01", "Sn 0.18 -0.69 0.05", "O -1.02 2.24 -2.35", "O 1.92 1.75 -2.39", "O 1.29 -1.08 -1.90", "O 1.61 1.58 0.22", "Hf -2.16 0.68 1.70", "O -1.68 -0.38 -1.82", "Hf 0.11 0.55 4.05", "O 2.22 -1.05 0.86", "Hf 0.56 -2.28 1.99", "O -0.26 -0.28 -3.94", "O -1.11 1.92 0.36", "O -1.80 -0.25 3.81", "O 1.06 -1.27 3.75", "Hf 0.56 3.08 -3.62"]}, "Bader_charges_and_volumes_in_r²SCAN": "Sn +0.81 e and 16.3 Å³; Hf +2.22 e and 10.7 Å³; O -1.35 e and 10.6 Å³", "elastic_dipole_eV": {"r²SCAN": [36.5, 36.4, 39.5, -13.8, -3.3, -6.3], "HSE06": [37.2, 38.0, 40.4, -13.8, -2.9, -6.3], "PBEsol": [34.5, 33.3, 36.6, -13.6, -3.7, -6.0]}, "relaxation_volume_Å3": {"r²SCAN": 27.0, "HSE06": 27.9, "PBEsol": 25.2}}, "hop": {"largest_moves_between_its_ends": "Hf by (0.0, -0.8, -1.6) Å and Sn by (0.4, 1.1, 0.1) Å", "barrier_eV": {"r²SCAN": 1.52, "HSE06": 1.61, "PBEsol": 1.41}, "migration_dipole_eV": {"r²SCAN": [-0.9, -4.1, -3.4, -13.8, -3.3, -6.3], "HSE06": [-0.5, -2.7, -2.4, -13.8, -2.9, -6.3], "PBEsol": [-1.0, -5.4, -4.0, -13.6, -3.7, -6.0]}, "migration_volume_Å3": {"r²SCAN": -1.9, "HSE06": -1.3, "PBEsol": -2.5}, "slopes_of_the_barrier": {"meV_per_%_of_biaxial_strain": {"(0 0 1)": {"r²SCAN": 30, "HSE06": 18, "PBEsol": 38}}, "meV_per_%_of_strain_under_uniaxial_stress": {"[1 0 0]": {"r²SCAN": -9, "HSE06": -7, "PBEsol": -16}}}, "classical_rates_with_an_assumed_prefactor_of_1e13_per_s": {"at_400_°C": {"log10_of_hops_per_s": {"r²SCAN": 1.6, "HSE06": 0.9, "PBEsol": 2.4}, "factor_at_1_GPa_of_pressure": {"r²SCAN": 1.2, "HSE06": 1.1, "PBEsol": 1.3}, "range_of_the_methods_in_decades": 1.5}}}, "agreement_of_the_methods": "Each of the defect's volumes and slopes has 3 methods. Of the 5 that aren't close to zero, they agree on every sign, and their range is a median 48% of the largest size.", "series_in_r²SCAN": {"hydrostatic_pressure": {"volume_change_%": [-1.5, 0.0, 1.5], "pressure_GPa": [3.49, 0.0, -3.19], "lowest_form": {"change_in_formation_energy_meV": [606, 0, -600], "mean_distance_from_Sn_to_its_3_nearest_O_Å": [2.183, 2.197, 2.212]}, "saddle": {"change_in_formation_energy_meV": [561, 0, -575], "mean_distance_from_Sn_to_its_3_nearest_O_Å": [2.18, 2.19, 2.215]}, "barrier_eV": [1.471, 1.517, 1.542]}, "biaxial_strain_on_(0 0 1)": {"strain_%": [-2.0, -1.0, 0.0, 1.0, 2.0], "stress_GPa": [-10.48, -5.03, 0.0, 4.53, 8.4], "volume_change_per_unit_strain": 1.4, "lowest_form": {"change_in_formation_energy_meV": [1018, 517, 0, -528, -1067], "mean_distance_from_Sn_to_its_3_nearest_O_Å": [2.176, 2.186, 2.197, 2.212, 2.232]}, "saddle": {"change_in_formation_energy_meV": [934, 478, 0, -520, -1081], "mean_distance_from_Sn_to_its_3_nearest_O_Å": [2.184, 2.182, 2.19, 2.22, 2.251]}, "barrier_eV": [1.432, 1.478, 1.517, 1.525, 1.502]}, "uniaxial_stress_along_[1 0 0]": {"strain_%": [-1.0, 0.0, 1.0], "stress_GPa": [-3.38, 0.0, 3.15], "volume_change_per_unit_strain": 0.52, "lowest_form": {"change_in_formation_energy_meV": [172, 0, -183], "mean_distance_from_Sn_to_its_3_nearest_O_Å": [2.199, 2.197, 2.196]}, "saddle": {"change_in_formation_energy_meV": [181, 0, -193], "mean_distance_from_Sn_to_its_3_nearest_O_Å": [2.179, 2.19, 2.206]}, "barrier_eV": [1.526, 1.517, 1.507]}}, "run_times": ["r²SCAN relaxation and search for lower states of the perfect supercell, in the DFT code (144 atoms): 171 s on 16 vCPUs (AMD EPYC).", "r²SCAN relaxation and search for lower states, in the DFT code (145 atoms): 214 s on 16 vCPUs (Intel Xeon).", "r²SCAN relaxations and searches for lower states under strain of the perfect supercell, in the DFT code, 3 runs (144 atoms): 252 to 462 s each on 16 vCPUs (AMD EPYC).", "r²SCAN relaxations and searches for lower states under strain, in the DFT code (145 atoms): 1,706 s on 16 vCPUs (Intel Xeon).", "r²SCAN saddle search and search for lower states, in the DFT code (145 atoms): 971 s on 16 vCPUs (Intel Xeon).", "r²SCAN saddle searches and searches for lower states under strain, in the DFT code (145 atoms): 8,489 s on 16 vCPUs (Intel Xeon).", "HSE06 relaxation and search for lower states of the perfect supercell, in the DFT code (144 atoms): 43 s on one H200.", "HSE06 relaxation and search for lower states, in the DFT code (145 atoms): 1,353 s on 16 vCPUs (AMD EPYC).", "HSE06 saddle search and search for lower states, in the DFT code (145 atoms): 1,930 s on 16 vCPUs (AMD EPYC).", "PBEsol relaxation and search for lower states of the perfect supercell, in the DFT code (144 atoms): 105 s on 8 vCPUs (AMD EPYC).", "PBEsol relaxation and search for lower states, in the DFT code (145 atoms): 183 s on 8 vCPUs (AMD EPYC).", "PBEsol saddle search and search for lower states, in the DFT code (145 atoms): 194 s on 8 vCPUs (AMD EPYC)."]}